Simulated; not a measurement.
{"formula": "Ti3Ta3Si4", "space_group": "Amm2", "property": "surface energy and work function", "of": {"face": "(0 0 1)", "terminations": ["half a plane of Si, with Ti2Si2 at 1.15 Å beneath it as cut", "half a plane of Si, with Ti at 0.46 Å beneath it as cut"]}, "method": {"name": "r²SCAN on a slab", "program": "dft", "known_error": "In our r²SCAN tests, work functions were 0.2 eV too low on average and up to 0.7 (37 faces of 16 crystals), and five elements' mean surface energies within 21% of measurement; compounds' are untested."}, "notes": ["The surface stress is rough: in our test on one face of a metal, it went from 0.8 to 1.9 N/m with the mesh and the thickness.", "The cut leaves half of one plane on each side, and a face that ends in a whole plane can have very different values.", "The cut breaks 21.6 Ti–Ta (3.02 to 3.49 Å), 18.5 Ti–Si (2.63 to 2.64 Å), 12.4 Ta–Si (2.59 to 2.64 Å), 6.2 Ti–Ti (3.49 Å) and 1.5 Si–Si (2.37 Å) bonds per nm², for the two new faces together.", "The slab's two sides differ, so its energy and stress are their means, and any pair of numbers is in the order of the terminations.", "The slab is bare and stoichiometric. A learned potential (PET-OMat) chose its cut and starting positions, from which r²SCAN relaxed it, with its middle held. A reconstruction may have been missed, and no other thickness was tried.", "The values leave out spin–orbit coupling."], "structure": {"cell": {"a": 3.438, "b": 9.414, "c": 9.46}, "sites": [["Ti", "2a", 0, 0, 0], ["Ti", "4d", 0, 0.1721, 0.3288], ["Ta", "2a", 0, 0, 0.6556], ["Ta", "4e", 0.5, 0.2495, 0.579], ["Si", "2b", 0.5, 0, 0.201], ["Si", "2b", 0.5, 0, 0.4511], ["Si", "4e", 0.5, 0.1276, 0.8312]], "relaxed_in": "r²SCAN", "starting_structure": "a guess, made by putting other elements into another crystal's structure, and relaxing or resizing it with learned potentials", "slab": {"atoms": 60, "thickness_A": 14.2, "surface_cell": {"a": 6.88, "b": 9.41, "gamma": 90.0}}}, "values": {"mean_surface_energy_J_per_m2": 2.69, "work_function_eV": [4.84, 4.32], "mean_tensile_surface_stress_averaged_over_directions_N_per_m": 2.7, "outer_atoms_move_out_from_slab_middle_A": [{"Si": -0.07}, {"Si": -0.04}]}, "ground_state": {"method": "r²SCAN", "program": "dft", "energy_above_hull_meV_per_atom": 0, "magnetic_order": "none"}, "notes_on_the_results": {"notes": ["Another cut of this face gives 2.66 J/m², as the mean of its two sides."]}, "run_times": {"this_property": ["The learned potential PET-OMat, first guess at the structure, which DFT may not use (10 atoms): 7 s on 4 vCPUs (Intel Xeon).", "The learned potential PET-OMat, screening and relaxations of candidate slabs, 3 runs (at most 112 atoms): from 45 s (1 face) to 2.9 min (14 faces) on 16 vCPUs, summing to 4.4 min.", "r²SCAN relaxation in a fixed cell, 6 runs (cell with vacuum): from 43 s (20 atoms, 66 k-points, 5 steps) to 2.2 min (50 atoms, 20 k-points, 5 steps) on 16 vCPUs, summing to 7.6 min.", "r²SCAN single point, 10 runs: from 19 s (10 atoms, 1,344 k-points) to 2.2 min (30 atoms, 96 k-points, cell with vacuum) on 16 vCPUs, summing to 11 min.", "Together these used 6.2 vCPU-hours.", "These runs were for 6 cuts of its faces together."]}}